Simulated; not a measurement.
{"formula": "AgGaTe2", "space_group": "I-42d", "property": "point defect", "of": {"defect": "Pm on Ag's site"}, "method": {"name": "HSE06 supercell at one k-point, with the atoms relaxed from where r²SCAN+rVV10 left them after a search in PBEsol, and corrected for its size, with r²SCAN+rVV10's changes of energy in a larger supercell of 96 atoms, with the 4f electrons of Pm held in the core, as many as Pm³⁺ has", "program": "VASP 6.6.1, with our DFT code for the band gap and the permittivities, and pydefect 0.10.1 for the correction", "known_error": "This sort of defect wasn't checked systematically, but donors' levels deeper than 0.1 eV were 0.3 eV from measured ones on average, and anion vacancies' 0.5 eV; any level at which the 4f shell of Pm gains or loses an electron is missing, and so is any charge that needs one; those tests had no larger supercell and no relaxation in the hybrid."}, "notes": ["Charges from +2 to 0 were calculated, in a supercell of 48 atoms whose images lie 11.7 Å apart. There, at one mean-value k-point, away from Γ, VASP relaxed 13 defect structures with PBEsol, and then, with r²SCAN+rVV10, the best at each charge that the defect held. A relaxation stops, often at its first step in the second functional, once it is predicted to gain under 4 meV more in the first or 8 meV in the second, and that gain is counted. One that runs out of steps may have up to 50 meV left. The size correction (after Kumagai and Oba) uses a static permittivity of 11.9 to 12.3 by axis.", "Only the nearest neighbours are listed, so longer bonds may be left out.", "The remaining notes are on the crystal's structure and ground state.", "r²SCAN+rVV10 puts Cu's and Ag's filled d levels too high, so such a compound's gap is typically 0.6 to 1.1 eV too narrow, and can close.", "With spin–orbit coupling a gap in r²SCAN+rVV10 is usually too narrow, so it needn't be nearer the real one than the gap without."], "caution": "Some of these results are doubtful; see the notes after them.", "structure": {"cell": {"a": 6.327, "c": 12.049}, "sites": [["Ag", "4a", 0, 0, 0], ["Ga", "4b", 0, 0, 0.5], ["Te", "8d", 0.2685, 0.25, 0.125]], "relaxed_in": "r²SCAN+rVV10", "starting_structure": "a measured one from the Crystallography Open Database"}, "values": {"host_band_gap_eV": 1.27, "stable_charges": [2, 0], "further_charges_may_be_stable": true, "transition_levels": [{"charges": "+2/0", "above_valence_band_eV": 0.79, "below_conduction_band_eV": 0.49}]}, "ground_state": {"method": "r²SCAN+rVV10", "program": "our DFT code", "energy_above_hull_meV_per_atom": 0, "magnetic_order": "none"}, "notes_on_the_results": {"notes": ["VASP then relaxed the perfect cell and three of the defect's structures in HSE06, on the same lattice but without dispersion forces. The perfect cell's atoms moved by up to 0.02 Å, which gained 0.02 eV, and the defect's structures were given the same moves beforehand. The valence-band top is the perfect cell's highest level, moved by r²SCAN's step from its k-point to the true top. The gap of 1.27 eV is HSE06's by our DFT code on r²SCAN's structure, plus the 0.03 eV by which relaxing widened it at the cell's k-point. These values leave out spin–orbit coupling, which narrows the ground state's gap by 0.18 eV.", "With r²SCAN+rVV10, VASP also relaxed the states that are stable or nearly so in a larger supercell, of 96 atoms whose images lie 14.7 Å apart, and corrected them likewise. That changed their energies by +0.04 eV at +2, +0.06 eV at +1 and −0.34 eV at 0. HSE06 wasn't run in that cell, and its energies at those charges are given the same changes. A still larger cell might move a level by up to as much again, either way.", "As the Fermi level rises through the gap, the defect's charge goes from +2 to 0. (+2/0) lies 0.79 eV above the valence-band top and 0.49 eV below the conduction-band bottom. It takes more than one electron at once, but there the charge +1 lies 0.04 eV higher, so near that a negative U isn't shown. No negative state was found to be stable in the gap.", "Counting from the valence-band top, the study from r²SCAN+rVV10's energies, in HSE06's gap of 1.24 eV on r²SCAN's structure, has (+2/0) at 0.67 eV.", "At a charge of +2, it has 5 Te at 2.96 to 3.54 Å, 1 Ag at 3.21 Å and 2 Ga at 3.33 to 3.53 Å, where Ag had 4 Te at 2.78 Å (of which 1 Te is now 3.99 Å away), and lies 1.7 Å off the site. At a charge of 0, it has 4 Te at 2.94 to 3.48 Å, 1 Ga at 2.95 Å and 1 Ag at 3.48 Å, where Ag had 4 Te at 2.78 Å, and lies 1.4 Å off the site, and 2 Te atoms have moved 0.7 Å off their sites.", "The defect's own relaxation in HSE06 gained 0.01 eV at +2, 0.02 eV at +1 and 0.02 eV at 0.", "The following capture's numbers are only for information, and aren't settled, since one of its two states isn't counted as stable. At a charge of 0 the defect can capture a hole from the valence-band top, which frees 0.74 eV. The atoms then move, by 24.8 amu^½ Å in mass-weighted distance, and give 0.69 eV to phonons, so the emission peaks at 0.05 eV. Of that relaxation, 0.09 eV is the correction for the cell's size, mostly for the ions' polarisation beyond it. The motion and its forces are only those within the cell. By the forces that set off that motion, the phonons' mean energy is 11 meV, and so the Huang–Rhys factor is 62. That makes the band 0.21 eV wide at half its height in the cold, and 0.45 eV at 300 K. The two states' parabolas cross 0.00 eV up, which is the classical barrier to capture without light. Any error in HSE06's gap passes into these energies. This capture is at the level (+1/0), 0.74 eV above the valence-band top and 0.53 eV below the conduction-band bottom. That isn't among the levels above, since the state at a charge of +1 misses being stable by 0.04 eV where it comes nearest. In that state, with one unpaired electron and 61% of the atoms' spin on one Pm, one Ga and one Te, it has 2 Ga at 2.90 to 3.37 Å, 6 Te at 3.03 to 3.45 Å and 1 Ag at 3.12 Å, where Ag had 4 Te at 2.78 Å (of which 1 Te is now 4.83 Å away), and lies 2.3 Å off the site.", "The 4f electrons of Pm are held in the core, so any band edge, level or trapping that they would bring is left out. No run was made at a negative charge, since the search stops where PBEsol shows no level of the defect's own for more electrons, so such a state isn't ruled out.", "The remaining notes are on the crystal's structure and ground state.", "Learned potentials relaxed some other structures of this formula and put them higher, and DFT didn't calculate them, so one may still be lower."]}, "run_times": {"this_property": ["Our DFT code, r²SCAN single point, 2 runs (8 atoms): 6 s (36 k-points) and 11 s (147 k-points) on 4 vCPUs (AMD EPYC).", "Our DFT code, r²SCAN single point with band energies, 3 runs (8 atoms): from 11 s (5×5×5 k-mesh, bands at 3 k-points) to 21 s (5×5×5 k-mesh, bands at 61 k-points) on 4 vCPUs, summing to 43 s.", "Our DFT code, HSE06 single point with band energies (8 atoms, 75 k-points, bands at 1 k-point): 46 s on 16 vCPUs (Intel Xeon 6975P-C).", "Our DFT code, HSE06 single point (8 atoms, 75 k-points): 53 s on 16 vCPUs (Intel Xeon).", "Our DFT code, r²SCAN DFPT Γ-point phonons, permittivity and Born charges with their ground state (8 atoms, 147 k-points, further k-points of its own for the field's response): 2.3 min on 16 vCPUs (AMD EPYC).", "pydefect, finite-size charge corrections, 15 runs: 2 to 4 s each on 4 vCPUs, summing to 41 s.", "Its runs, timed or not, include those on the perfect crystal, and the semilocal search for the defect's structures."]}}